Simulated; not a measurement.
{"formula": "CsNp(AsO4)2", "space_group": "P-3", "property": "magnetic ground state among collinear orders", "method": {"name": "r²SCAN", "program": "dft", "known_error": "On compounds of Ce, Yb and the actinides in our tests, it told rightly whether a magnet has a net moment or is an antiferromagnet in 29 of 41, and gave moments to 30 of 43 that have no magnetic order."}, "notes": ["The moments are spins alone, and a site's is that within a sphere whose radius is about 0.4 of its atom's shortest bond.", "The values with spin–orbit coupling rest on a further run, with no atom moved and the spins started along c. All the others leave it out. A small change in an actinide's spin doesn't show that the coupling matters little.", "A partly filled 5f shell has several states in r²SCAN, and a calculation can end in one that is up to 0.1 eV per atom above the lowest, with another gap and another ranking of the magnetic orders.", "The moments on neptunium are the spins alone, without the orbital moment, which opposes the spin and is usually as large or larger. The real moments on neptunium, and their order, may be quite different, or they may vanish.", "r²SCAN puts the filled 5f levels of neptunium too high and the empty ones too low, so the real gap may be much wider than r²SCAN's, as it was by 1.5 to 2 eV in our tests of three dioxides.", "With spin–orbit coupling a gap in r²SCAN is usually too narrow, so it needn't be nearer the real one than the gap without."], "caution": "Some of these results are doubtful; see the notes after them.", "structure": {"cell": {"a": 5.284, "c": 9.424}, "sites": [["Cs", "1a", 0, 0, 0], ["Np", "1b", 0, 0, 0.5], ["As", "2d", "1/3", "2/3", 0.2921], ["O", "2d", "1/3", "2/3", 0.1192], ["O", "6g", 0.0594, 0.3494, 0.3642]], "relaxed_in": "r²SCAN", "starting_structure": "a calculated one from the Alexandria database"}, "values": {"magnetic_order": "ferromagnetic", "kind_of_order_is_decided_in_this_method": false, "net_moment_μB_per_formula_unit": 2.0, "magnetisation_T": 0.1, "site_moments_μB": {"Np": 1.84}, "with_spin_orbit": {"sizes_of_spin_moments_μB": {"Np": 1.72}, "net_spin_moment_μB_per_formula_unit": 1.9}, "without_it_on_the_same_k_points": {"sizes_of_spin_moments_μB": {"Np": 1.84}, "net_spin_moment_μB_per_formula_unit": 2.0}, "list_of_orders": [{"order": "spins opposed in none of the Np–Np pairs at 5.28 Å and all at 9.42 Å", "energy_meV_per_magnetic_atom": 0.0}, {"order": "parallel spins", "energy_meV_per_magnetic_atom": 0}, {"order": "spins opposed in 1/3 of the Np–Np pairs at 5.28 Å and none at 9.42 Å", "energy_meV_per_magnetic_atom": 0.9}, {"order": "spins opposed in 2/3 of the Np–Np pairs at 5.28 Å and none at 9.42 Å", "energy_meV_per_magnetic_atom": 2.0}]}, "ground_state": {"method": "r²SCAN", "program": "dft", "energy_above_hull_meV_per_atom": 5}, "notes_on_the_results": {"notes": ["By their coarse meshes of k-points, the list's energies can be several meV off.", "The magnetic order is undecided, since the lowest states are too close to rank with confidence. One of them has opposed spins and no net moment, and the values are for another.", "This is the lowest state found from six collinear starts. The list's distances and energies, per Np, are from rougher runs with fewer k-points, on the structure relaxed from parallel spins. With the full k-points, and relaxed only where that promised a gain, the best other state lies within 0.1 meV per Np of it. In the rougher runs, an opposed order at +2.0 meV per Np has a gap in r²SCAN that is 0.07 eV wider than parallel spins'. The list leaves out further states, from +2.0 up.", "A run with spin–orbit coupling can settle in several states, so it was started both afresh and from the saved density of a run without the coupling. The start from the density gives the values with the coupling, since it ended 204 meV per Np atom below the fresh start, which had a gap of 0.11 eV. These starts can't rule out a still lower state. Each run that read the density was on the DFT code, and its time includes a repeat of the run that saved it."]}}